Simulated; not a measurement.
{"formula": "Li4Cr3Ti5O16", "space_group": "Cm", "property": "orbital make-up of the electronic states", "method": {"name": "r²SCAN+U (U = 1 eV on Cr and 1.4 eV on Ti), with Löwdin's projections of the states", "program": "our DFT code", "known_error": "In our tests on eleven compounds of Cr to Ni, VASP's U, which acts on other orbitals than our DFT code's, gave the d states 1 to 9 points more of the valence edge, in one made the lowest empty state another band's, and moved the d states' centre up by up to 0.4 eV and the anion's p down by up to 0.6 in the five where those were compared, while another choice of orbitals often changes a share by 10 to 60% of itself."}, "notes": ["Our DFT code projects the states on free atoms' orbitals, made orthogonal by Löwdin's method, and our own script averages over energy, so counts and shares are approximate.", "A shell's centre is the mean energy of the middle 80% of its filled states, over all its element's atoms, and its marks are the means around their 10% and 90% points. Its count includes its share of the bonds, so a formally empty shell has one too.", "What a shell has below the lowest energy that is counted, as in the 2s bands of N, O and F, is left out, so its count can be short.", "Energies are from the valence-band top, and states are counted down to −12 eV. A shell may have gaps between its marks, so its centre is a mean and needn't be a level. Weight in a distant band can pull a mark far out, and the centre too.", "The U lowers the filled states of the shell that it acts on and raises the empty ones, so these figures depend on its size.", "The shares of the highest filled and the lowest empty state are means over any states that are degenerate with them. Those within 0.3 eV can differ, since a flatter band nearby can outweigh that state.", "The rest of the states lies in shells that aren't named, such as most elements' outer s, or in no orbital, as between the atoms. Most metals' empty p shells aren't projected on, so their neighbours' counts and shares take in part of that weight.", "The remaining notes are on the crystal's structure and ground state.", "In our tests on oxides, the gap in r²SCAN with a U missed measured ones by 0.5 eV on average, and was about as often too wide as too narrow.", "r²SCAN+U can choose the wrong magnetic order, or give one to a crystal that really has none."], "values": {"filled_shells": {"Cr 3d": {"electrons_per_atom": 4.1, "centre_eV": -4.0, "lower_mark_eV": -7.0, "upper_mark_eV": -2.1}, "Ti 3d": {"electrons_per_atom": 1.9, "centre_eV": -5.66, "lower_mark_eV": -7.2, "upper_mark_eV": -2.1}, "O 2p": {"electrons_per_atom": 5.0, "centre_eV": -5.18, "lower_mark_eV": -7.0, "upper_mark_eV": -3.5}}, "shares_within_0.3_eV_of_the_valence_band_top_percent": {"Ti 3d": 81, "O 2p": 15, "Cr 3d": 2, "the rest": 2}, "shares_within_0.3_eV_of_the_conduction_band_bottom_percent": {"Ti 3d": 80, "Cr 3d": 9, "O 2p": 8, "the rest": 2}, "shares_of_the_highest_filled_state_percent": {"Ti 3d": 82, "O 2p": 15, "Cr 3d": 2, "the rest": 1}, "shares_of_the_lowest_empty_state_percent": {"Ti 3d": 84, "O 2p": 7, "Cr 3d": 7, "the rest": 2}, "other_spins_edge_below_the_valence_band_top_eV": 2.01, "other_spins_edge_above_the_conduction_band_bottom_eV": 0.02, "top_and_bottom_have_opposite_spins": false}, "structure": {"cell": {"a": 10.144, "b": 5.839, "c": 9.449, "beta": 90.35}, "sites": [["Li", "2a", 0, 0, 0], ["Li", "2a", -0.0011, 0, 0.4991], ["Li", "2a", 0.3331, 0, 0.4006], ["Li", "2a", 0.666, 0, 0.9052], ["Cr", "2a", 0.1671, 0, 0.7181], ["Cr", "4b", 0.0833, 0.2569, 0.2187], ["Ti", "2a", 0.3284, 0, 0.0007], ["Ti", "2a", 0.6624, 0, 0.498], ["Ti", "2a", 0.8267, 0, 0.2257], ["Ti", "4b", 0.4124, 0.2374, 0.7225], ["O", "2a", -0.0009, 0, 0.8136], ["O", "2a", 0.1648, 0, 0.1014], ["O", "2a", 0.3281, 0, 0.6055], ["O", "2a", 0.4793, 0, 0.855], ["O", "2a", 0.5201, 0, 0.3471], ["O", "2a", 0.6696, 0, 0.1098], ["O", "2a", 0.8293, 0, 0.6003], ["O", "2a", 0.9977, 0, 0.3137], ["O", "4b", 0.0798, 0.2521, 0.6015], ["O", "4b", 0.2404, 0.2802, 0.3459], ["O", "4b", 0.2588, 0.2197, 0.846], ["O", "4b", 0.4128, 0.2508, 0.1031]], "relaxed_in": "r²SCAN+U (U = 1 eV on Cr and 1.4 eV on Ti)", "starting_structure": "a calculated one from the Materials Project"}, "ground_state": {"method": "r²SCAN+U", "program": "our DFT code", "energy_above_hull_meV_per_atom": 14, "magnetic_order": "ferrimagnetic"}, "run_times": {"this_property": ["Our DFT code, r²SCAN+U single point with density of states (56 atoms, 45 k-points, 360-point k-mesh for the density of states, spin-polarised): 40 min on 16 vCPUs (Intel Xeon)."]}}